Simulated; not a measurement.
{"formula": "YNi4Au8", "space_group": "I4/mmm", "property": "orbital make-up of the electronic states", "method": {"name": "r²SCAN, with Löwdin's projections of the states", "program": "our DFT code", "known_error": "In our tests on 61 crystals, our DFT code and VASP agreed within 0.05 eV on a centre and 1 point on a share nine times in ten, but another choice of orbitals often changes a share by 10 to 60% of itself, and typically moves a centre by 0.1 eV, or by 0.3 for an early metal's d and 0.7 for a metal's p."}, "notes": ["Our DFT code projects the states on free atoms' orbitals, made orthogonal by Löwdin's method, and our own script averages over energy, so counts and shares are approximate.", "A shell's centre is the mean energy of the middle 80% of its filled states, over all its element's atoms, and its marks are the means around their 10% and 90% points. Its count includes its share of the bonds, so a formally empty shell has one too.", "Energies are from the Fermi level, and states are counted down to −12 eV, or −17 for Y 4d. A shell may have gaps between its marks, so its centre is a mean and needn't be a level. Weight in a distant band can pull a mark far out, and the centre too.", "Densities of states are of both spins, and are converged to about 5%, except beside narrow peaks and in dips. Those at the Fermi level are averaged over about 0.1 eV, so beside a steep edge they take in its tail.", "The rest of the states lies in shells that aren't named, such as most elements' outer s, or in no orbital, as between the atoms. Most metals' empty p shells aren't projected on, so their neighbours' counts and shares take in part of that weight.", "The d shell of Y is wide enough to take in part of the neighbours' states, so its weight in the filled states and at the Fermi level can be too high.", "These states are calculated without spin–orbit coupling, which would split Au 5d."], "caution": "The crystal's structure or ground state is in some doubt; see the notes after the results.", "structure": {"cell": {"a": 8.967, "c": 5.243}, "sites": [["Y", "2a", 0, 0, 0], ["Ni", "8f", 0.25, 0.25, 0.25], ["Au", "8i", 0.3312, 0, 0], ["Au", "8j", 0.28, 0.5, 0]], "relaxed_in": "r²SCAN", "starting_structure": "a calculated one from the Alexandria database"}, "values": {"filled_shells": {"Y 4d": {"electrons_per_atom": 2.0, "centre_eV": -3.6, "lower_mark_eV": -6.6, "upper_mark_eV": -0.8}, "Ni 3d": {"electrons_per_atom": 8.9, "centre_eV": -1.25, "lower_mark_eV": -3.5, "upper_mark_eV": -0.4}, "Au 5d": {"electrons_per_atom": 9.7, "centre_eV": -4.67, "lower_mark_eV": -6.3, "upper_mark_eV": -2.4}}, "states_at_the_fermi_level_per_eV_per_atom": 0.53, "mean_states_per_eV_per_atom_in_ranges_from_the_fermi_level": {"−1.5 to 0 eV": 1.56, "−0.3 to 0 eV": 0.82, "0 to 0.3 eV": 0.47, "0 to 1.5 eV": 0.43}, "shares_at_the_fermi_level_percent": {"Ni 3d": 60, "Au 5d": 13, "Y 4d": 4, "the rest": 24}, "states_at_the_fermi_level_per_eV_per_atom_of_its_element": {"Y 4d": 0.27, "Ni 3d": 1.04, "Au 5d": 0.11}}, "ground_state": {"method": "r²SCAN", "program": "our DFT code", "energy_above_hull_meV_per_atom": 41, "magnetic_order": "antiferromagnetic", "kind_of_order_is_decided_in_this_method": false}, "notes_on_the_results": {"notes": ["Within 1.5 eV of the Fermi level the density of states, per eV and atom and averaged over about 0.1 eV, is highest (2.78) at −0.95 eV. It stays above half of that from −1.43 to −0.58 eV. Within 1.5 eV of the Fermi level it is lowest (0.29) at +0.80 eV.", "The remaining notes are on the crystal's structure and ground state.", "The magnetic order is undecided, since the lowest states are too close to rank with confidence. Only some starts reach its moments, and DFT often gives such a metal moments that the real one lacks, so this one's may not be real."]}, "run_times": {"this_property": ["Our DFT code, r²SCAN single point with density of states (26 atoms, 6×6×6 k-mesh, 11×11×11 k-mesh for the density of states, spin-polarised): 12 min on 16 vCPUs (AMD EPYC)."]}}